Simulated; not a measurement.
{"formula": "Ba4Sn3O10", "space_group": "I4/mmm", "property": "point defect", "of": {"defect": "Ba vacancy", "site": ["Ba", "4e", 0, 0, 0.2969]}, "method": {"name": "r²SCAN supercell at one k-point, searched from several starting structures in PBEsol, corrected for its size, and set against HSE06's band edges", "program": "VASP 6.6.1, with our DFT code for the band edges and the permittivity, and pydefect 0.10.1 for the correction", "known_error": "This sort of defect wasn't checked systematically, but donors' levels deeper than 0.1 eV were 0.4 eV from measured ones on average, and anion vacancies' 0.6 eV, and localised holes were up to 0.8 eV too deep; formation energies were 0.5 eV off for Schottky and Frenkel pairs, nearly all in halides, and a like calculation of neutral oxygen vacancies was 0.8 eV off."}, "notes": ["The remaining notes are on the crystal's structure and ground state.", "The gap of an oxide of Zn, Cd, In or tetravalent Sn in r²SCAN is often half the real one."], "caution": "Some of these results are doubtful; see the notes after them.", "values": {"host_band_gap_eV": 3.13, "stable_charges": [2, -1, -2], "further_charges_may_be_stable": true, "transition_levels": [{"charges": "+2/-1", "above_valence_band_eV": null, "below_conduction_band_eV": null}, {"charges": "-1/-2", "above_valence_band_eV": 1.05, "below_conduction_band_eV": 2.08, "kind": "hole localised at the defect"}], "formation_energy_with_fermi_level_at_valence_band_top_eV": {"+2": 4.05, "0": 5.04, "-1": 5.09, "-2": 6.13}, "formation_energy_with_fermi_level_in_mid_gap_eV": 3.01, "growth_for_these_energies": {"favours_the_defect": "most", "chemical_potentials_from_elements_at_0_K_eV": {"Ba": -4.89}, "in_equilibrium_with": ["O₂ gas at 1000 K and 1 bar", "solid BaSnO₃ from the Materials Project"]}, "opposite_growth": {"chemical_potentials_from_elements_at_0_K_eV": {"Ba": -2.83}, "in_equilibrium_with": ["elemental Sn", "solid Ba₃Sn₂O₇ from the Materials Project"], "adds_to_formation_energy_eV": 2.07}, "unpaired_electrons": {"+2": 0, "-1": 1, "-2": 0}, "capture_of_a_carrier": {"charge_before": -1, "captures": "electron", "zero_phonon_line_eV": 2.08, "relaxation_energy_eV": 0.85, "mean_phonon_energy_meV": 46, "huang_rhys_factor": 18.5, "classical_barrier_to_nonradiative_capture_eV": 0.44, "emission_peak_if_radiative_eV": 1.22, "emission_width_at_300_K_eV": 0.55}}, "structure": {"cell": {"a": 4.143, "c": 29.83}, "sites": [["Ba", "4e", 0, 0, 0.2969], ["Ba", "4e", 0, 0, 0.4313], ["Sn", "2a", 0, 0, 0], ["Sn", "4e", 0, 0, 0.1387], ["O", "4c", 0, 0.5, 0], ["O", "4e", 0, 0, 0.0692], ["O", "4e", 0, 0, 0.2078], ["O", "8g", 0, 0.5, 0.1379]], "relaxed_in": "r²SCAN", "starting_structure": "a calculated one from the Alexandria database"}, "ground_state": {"method": "r²SCAN", "program": "our DFT code", "energy_above_hull_meV_per_atom": 0, "magnetic_order": "none"}, "notes_on_the_results": {"notes": ["Charges from +2 to −2 were calculated, in a supercell of 85 atoms whose images lie 9.3 Å apart. There, at one mean-value k-point, away from Γ, VASP relaxed 28 defect structures with PBEsol, and then, with r²SCAN, the best at each charge that the defect held. A relaxation stops, often at its first step in the second functional, once it is predicted to gain under 4 meV more in the first or 8 meV in the second, and that gain is counted. One that runs out of steps may have up to 50 meV left. The size correction (after Kumagai and Oba) uses a static permittivity of 14.9 to 18.6 by axis. Of two sites it is on the one that is lowest at a charge of −2, by 0.54 eV in PBEsol. Its other charges were started only there, and on another site its levels may differ.", "Aligned by the mean electrostatic potential, HSE06's valence-band top lies 0.82 eV below r²SCAN's, and its conduction-band bottom 0.14 eV above r²SCAN's, whose gap is 2.17 eV with the supercell's settings. These values leave out spin–orbit coupling, which hardly changes the ground state's gap. Unless it is said below, a deep level stays put while those edges move, so its depth changes by that edge's shift.", "The level (+2/−1) isn't settled, since if the localised hole comes out too deep, it comes out too near the valence band. The crossing (+2/−2) doesn't depend on that, and lies 0.52 eV above the valence-band top. At the level (−1/−2) the hole is localised on a single O (one with 4 Ba and 1 Sn neighbours). Its energy is taken from the orbital that it empties, in the distorted cell with that orbital filled, since r²SCAN would spread it out, and moves with the valence-band top from r²SCAN to HSE06.", "At a charge of −2, its 9 nearest O (at first 2.66 to 2.93 Å away) move about 0.15 Å outwards. At a charge of +2, one O atom nearby moves 2.2 Å towards the site, and then has 2 O at 1.47 Å. At a charge of −1 the defect has the localised hole. 78% of its orbital is on one O. The O's bond to Sn, of 2.04 Å, lengthens by 0.07 Å, and its 4 bonds to Ba, of 2.60 to 2.94 Å, lengthen by between 0.05 and 0.15 Å.", "At a charge of 0 it or the atoms near it can rearrange, but the best such structure that was found misses being stable by 0.30 eV where it comes nearest: one O atom nearby moves 1.4 Å towards the site, and then has 1 O at 1.55 Å.", "At a charge of −1 the defect can capture an electron from the conduction-band bottom, which frees 2.08 eV. The atoms then move, by 2.7 amu^½ Å in mass-weighted distance, and give 0.85 eV to phonons, so the emission peaks at 1.22 eV. Of that relaxation, 0.28 eV is the correction for the cell's size, mostly for the ions' polarisation beyond it. The motion and its forces are only those within the cell. By the forces that set off that motion, the phonons' mean energy is 46 meV, and so the Huang–Rhys factor is 18. That makes the band 0.47 eV wide at half its height in the cold, and 0.55 eV at 300 K. The two states' parabolas cross 0.44 eV up, which is the classical barrier to capture without light. Any error in HSE06's gap passes into these energies. Stiff modes rule the phonons' mean energy, so the Huang–Rhys factor is a lower bound. In our tests in GaN, this method's emission peaks were 0.15 to 0.9 eV too low.", "At a charge of +2 at least one starting structure didn't settle, or rearranged the whole cell, and is left out. At a charge of 0 or above, the vacancy's holes can bond the anions around it in many ways. So further starting structures brought those anions together, or moved one towards the empty site. The most promising new structures, if any, were also relaxed in r²SCAN, and count where it finds them clearly lower. A still lower one isn't ruled out.", "With the Fermi level at the valence-band top, Sn on Ba's site and a distant vacancy of Sn together cost 1.2 eV less, so there this vacancy may turn into such a pair. By this method a hole also traps itself in the perfect crystal, by 0.38 eV, so no more than the rest of its depth binds it to the defect.", "These numbers aren't settled, and are only for information. Counted from the valence-band top, the runs put the level (+2/−1) at 0.34 eV.", "With the Fermi level at the valence-band top, the formation energy is 6.61 eV at a charge of +1. By these runs that charge is never stable.", "O₂ is taken as no richer than at 1000 K and 1 bar, and all else is at 0 K. With the Fermi level less than 0.06 eV below the conduction-band bottom its energy is below zero, so it would form until it had pushed the Fermi level back.", "Only the nearest neighbours are listed, so longer bonds may be left out. HSE06 often makes so wide a gap too narrow, by a few tenths of an eV or, in the widest, by over 2 eV, so levels may lie further from one edge or both than is given, and one just inside the true gap may be missed. The edges' error also passes into the formation energies of charged states, and of those with a shallow or localised carrier."]}, "run_times": {"this_property": ["Our DFT code, r²SCAN single point (17 atoms, 49 k-points): 8 s on 4 vCPUs (AMD EPYC).", "Our DFT code, HSE06 single point with band energies (17 atoms, 49 k-points, bands at 2 k-points): 71 s on 16 vCPUs (AMD EPYC).", "Our DFT code, r²SCAN single point with band energies (17 atoms, 81 k-points, bands at 4 k-points): 13 s on 4 vCPUs (AMD EPYC).", "Our DFT code, r²SCAN DFPT Γ-point phonons, permittivity and Born charges with their ground state (17 atoms, 81 k-points, further k-points of its own for the field's response): 46 s on 16 vCPUs (AMD EPYC).", "pydefect, finite-size charge corrections, 30 runs: 2 to 6 s each on 4 vCPUs (AMD EPYC), summing to 79 s.", "Its runs, timed or not, include those on the perfect crystal, and any on an element, but not those behind its hull of competing phases."]}}